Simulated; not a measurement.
{"formula": "MnRuSi2", "space_group": "Pmma", "property": "orbital make-up of the electronic states", "method": {"name": "r²SCAN, with Löwdin's projections of the states", "program": "our DFT code", "known_error": "In our tests on 61 crystals, our DFT code and VASP agreed within 0.05 eV on a centre and 1 point on a share nine times in ten, but another choice of orbitals often changes a share by 10 to 60% of itself, and typically moves a centre by 0.1 eV, or by 0.3 for an early metal's d and 0.7 for a metal's p."}, "notes": ["Our DFT code projects the states on free atoms' orbitals, made orthogonal by Löwdin's method, and our own script averages over energy, so counts and shares are approximate.", "A shell's centre is the mean energy of the middle 80% of its filled states, over all its element's atoms, and its marks are the means around their 10% and 90% points. Its count includes its share of the bonds, so a formally empty shell has one too.", "Energies are from the Fermi level, and states are counted down to −12 eV, or −17 for Si 3p. A shell may have gaps between its marks, so its centre is a mean and needn't be a level. Weight in a distant band can pull a mark far out, and the centre too.", "Densities of states are of both spins, and are converged to about 5%, except beside narrow peaks and in dips. Those at the Fermi level are averaged over about 0.1 eV, so beside a steep edge they take in its tail.", "The rest of the states lies in shells that aren't named, such as most elements' outer s, or in no orbital, as between the atoms. Most metals' empty p shells aren't projected on, so their neighbours' counts and shares take in part of that weight.", "The remaining notes are on the crystal's structure and ground state.", "r²SCAN can give a metal moments that are too large, or that the real one lacks, and can choose the wrong order."], "structure": {"cell": {"a": 4.034, "b": 2.856, "c": 8.022}, "sites": [["Mn", "2e", 0.25, 0, 0.1207], ["Ru", "2e", 0.25, 0, 0.6281], ["Si", "2f", 0.25, 0.5, 0.3624], ["Si", "2f", 0.25, 0.5, 0.8854]], "relaxed_in": "r²SCAN", "starting_structure": "a calculated one from the Alexandria database"}, "values": {"filled_shells": {"Mn 3d": {"electrons_per_atom": 6.2, "centre_eV": -1.86, "lower_mark_eV": -5.2, "upper_mark_eV": -0.5}, "Ru 4d": {"electrons_per_atom": 7.6, "centre_eV": -3.33, "lower_mark_eV": -7.1, "upper_mark_eV": -1.1}, "Si 3p": {"electrons_per_atom": 2.7, "centre_eV": -5.21, "lower_mark_eV": -9.4, "upper_mark_eV": -1.6}}, "states_at_the_fermi_level_per_eV_per_atom": 0.41, "mean_states_per_eV_per_atom_in_ranges_from_the_fermi_level": {"−1.5 to 0 eV": 0.84, "−0.3 to 0 eV": 0.48, "0 to 0.3 eV": 0.39, "0 to 1.5 eV": 0.34}, "shares_at_the_fermi_level_percent": {"Mn 3d": 61, "Ru 4d": 14, "Si 3p": 12, "the rest": 12}, "states_at_the_fermi_level_per_eV_per_atom_of_its_element": {"Mn 3d": 1.01, "Ru 4d": 0.23, "Si 3p": 0.1}}, "ground_state": {"method": "r²SCAN", "program": "our DFT code", "energy_above_hull_meV_per_atom": 141, "magnetic_order": "ferromagnetic"}, "notes_on_the_results": {"notes": ["Within 1.5 eV of the Fermi level the density of states, per eV and atom and averaged over about 0.1 eV, is highest (1.32) at −1.40 eV. It stays above half of that from −2.63 to −0.43 eV, which reaches beyond those 1.5 eV. Within 1.5 eV of the Fermi level it is lowest (0.12) at +0.85 eV."]}, "run_times": {"this_property": ["Our DFT code, r²SCAN single point with density of states (8 atoms, 540 k-points, 2,944-point k-mesh for the density of states, spin-polarised): 58 s on 16 vCPUs (Intel Xeon)."]}}